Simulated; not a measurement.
{"series": "Light impurities in Cu, between the sites", "what_changes": "the guest", "about": "These values are gathered from the members' own records, and the series may have further members that aren't given here. A pair of members is compared in the methods that have both. The methods disagree on it if two put it in opposite orders, each by more than any stated margin, and it's otherwise too close to tell if one is within that margin. Signs are counted likewise. A percentage is null where the mean size is within the margin. Agreement between methods doesn't show that they're right.", "quantities": [{"quantity": "the static solution energy from the guest's element, in eV", "methods_and_checks": [{"for": ["H"], "about": "Calculated in VASP, in an ideal crystal, at r²SCAN's structures, which began from learned potentials' searches. The other methods are single points. A check against measurements of hydrogen in metals met our marks for the heats of solution, solubilities and vacancies' binding or dissociation energies."}, {"for": ["He"], "about": "Calculated in VASP, in an ideal crystal, at r²SCAN's structures, which began from learned potentials' searches. The other methods are single points. A check against measurements of helium in metals had too few cases for a verdict."}, {"for": ["B", "C", "N", "O"], "about": "Calculated in VASP, in an ideal crystal, at r²SCAN's structures, which began from learned potentials' searches. The other methods are single points. A check against measurements of B, C, N or O in metals missed our marks for the heats of solution."}, {"for": ["F", "P", "S", "Cl", "Ar", "Br", "I"], "about": "Calculated in VASP, in an ideal crystal, at r²SCAN's structures, which began from learned potentials' searches. The other methods are single points. We found no sound measurement for this sort of guest and host, so these values are unchecked."}], "members": [{"member": "H", "note": "The guest's element is taken as H₂ gas.", "r²SCAN": 0.45, "PBEsol": 0.29, "RPBE": 0.59}, {"member": "He", "note": "The guest's element is taken as He gas.", "r²SCAN": 4.16, "r²SCAN+rVV10": 4.26, "PBEsol": 4.17, "RPBE": 4.02}, {"member": "B", "note": "The guest's element is taken as α-rhombohedral B.", "r²SCAN": 1.69, "r²SCAN+rVV10": 1.76, "PBEsol": 1.71, "RPBE": 1.62}, {"member": "C", "note": "The guest's element is taken as diamond, which is not its standard state.", "r²SCAN": 2.59, "r²SCAN+rVV10": 2.66, "PBEsol": 2.63, "RPBE": 2.54}, {"member": "N", "note": "The guest's element is taken as N₂ gas.", "r²SCAN": 1.97, "r²SCAN+rVV10": 1.9, "PBEsol": 1.88, "RPBE": 2.36}, {"member": "O", "note": "The guest's element is taken as O₂ gas.", "r²SCAN": 0.07, "r²SCAN+rVV10": 0.05, "PBEsol": 0.24, "RPBE": 0.46}, {"member": "F", "note": "The guest's element is taken as F₂ gas.", "r²SCAN": 0.18, "r²SCAN+rVV10": 0.25, "PBEsol": 0.64, "RPBE": 0.42}, {"member": "P", "note": "The guest's element is taken as P₂ gas, which is not its standard state.", "r²SCAN": 1.43, "r²SCAN+rVV10": 1.41, "PBEsol": 1.25, "RPBE": 1.46}, {"member": "S", "note": "The guest's element is taken as S₂ gas, which is not its standard state.", "r²SCAN": 2.08, "r²SCAN+rVV10": 2.09, "PBEsol": 1.9, "RPBE": 2.02}, {"member": "Cl", "note": "The guest's element is taken as Cl₂ gas. Its own record lists a doubt.", "r²SCAN": 4.06, "r²SCAN+rVV10": 4.12, "PBEsol": 4.08, "RPBE": 3.95}, {"member": "Ar", "note": "The guest's element is taken as Ar gas. In its lowest form the guest has taken a host atom's site, and pushed that atom out. Its own record lists a doubt.", "r²SCAN": 9.17, "r²SCAN+rVV10": 9.37, "PBEsol": 9.16, "RPBE": 8.47}, {"member": "Br", "note": "The guest's element is taken as Br₂ gas, which is not its standard state. Its own record lists a doubt.", "r²SCAN": 5.48, "r²SCAN+rVV10": 5.59, "PBEsol": 5.37, "RPBE": 5.08}, {"member": "I", "note": "The guest's element is taken as I₂ gas, which is not its standard state. In its lowest form the guest has taken a host atom's site, and pushed that atom out. Its own record lists a doubt.", "r²SCAN": 6.29, "r²SCAN+rVV10": 6.34, "PBEsol": 5.89, "RPBE": 5.66}]}, {"quantity": "the static migration barrier in the easiest direction, in eV", "methods_and_checks": [{"for": ["H"], "about": "Calculated in VASP, in an ideal crystal, at r²SCAN's structures, which began from learned potentials' searches. The other methods are single points. A check against measurements of hydrogen in metals missed our marks for the activation energies."}, {"for": ["He", "F", "P", "S", "Cl", "Ar", "Br", "I"], "about": "Calculated in VASP, in an ideal crystal, at r²SCAN's structures, which began from learned potentials' searches. The other methods are single points. We found no sound measurement for this sort of guest and host, so these values are unchecked."}, {"for": ["B", "C", "N", "O"], "about": "Calculated in VASP, in an ideal crystal, at r²SCAN's structures, which began from learned potentials' searches. The other methods are single points. A check against measurements of B, C, N or O in metals missed our marks for the diffusivities."}], "members": [{"member": "H", "r²SCAN": 0.37, "r²SCAN+rVV10": 0.39, "PBEsol": 0.41, "RPBE": 0.32}, {"member": "He", "note": "With vacancies in equilibrium, r²SCAN has only about 10^-11 of the guests as interstitials at 400 °C. Its own record lists a doubt.", "r²SCAN": 0.08, "r²SCAN+rVV10": 0.09, "PBEsol": 0.06, "RPBE": 0.06}, {"member": "B", "note": "With vacancies in equilibrium, r²SCAN has only about 10^-2 of the guests as interstitials at 400 °C.", "r²SCAN": 0.95, "r²SCAN+rVV10": 0.98, "PBEsol": 0.97, "RPBE": 0.85}, {"member": "C", "r²SCAN": 1.16, "r²SCAN+rVV10": 1.19, "PBEsol": 1.21, "RPBE": 1.05}, {"member": "N", "r²SCAN": 1.07, "r²SCAN+rVV10": 1.13, "PBEsol": 1.1, "RPBE": 0.87}, {"member": "O", "r²SCAN": 0.6, "r²SCAN+rVV10": 0.63, "PBEsol": 0.6, "RPBE": 0.45}, {"member": "F", "note": "With vacancies in equilibrium, r²SCAN has only about 10^-9 of the guests as interstitials at 400 °C.", "r²SCAN": 0.21, "r²SCAN+rVV10": 0.23, "PBEsol": 0.21, "RPBE": 0.16}, {"member": "P", "note": "With vacancies in equilibrium, r²SCAN has only about 10^-17 of the guests as interstitials at 400 °C.", "r²SCAN": 0.63, "r²SCAN+rVV10": 0.65, "PBEsol": 0.64, "RPBE": 0.54}, {"member": "S", "note": "With vacancies in equilibrium, r²SCAN has only about 10^-16 of the guests as interstitials at 400 °C. Its own record lists a doubt.", "r²SCAN": 0.63, "r²SCAN+rVV10": 0.64, "PBEsol": 0.63, "RPBE": 0.54}, {"member": "Cl", "note": "With vacancies in equilibrium, r²SCAN has only about 10^-19 of the guests as interstitials at 400 °C. Its own record lists a doubt.", "r²SCAN": 0.32, "r²SCAN+rVV10": 0.34, "PBEsol": 0.3, "RPBE": 0.2}, {"member": "Ar", "note": "In its lowest form the guest has taken a host atom's site, and pushed that atom out. With vacancies in equilibrium, r²SCAN has only about 10^-23 of the guests as interstitials at 400 °C. Its own record lists a doubt.", "r²SCAN+rVV10": 0.37, "PBEsol": 0.29, "RPBE": 0.53}, {"member": "Br", "note": "With vacancies in equilibrium, r²SCAN has only about 10^-24 of the guests as interstitials at 400 °C. Its own record lists a doubt.", "r²SCAN": 0.39, "r²SCAN+rVV10": 0.39, "PBEsol": 0.38, "RPBE": 0.29}, {"member": "I", "note": "In its lowest form the guest has taken a host atom's site, and pushed that atom out. With vacancies in equilibrium, r²SCAN has only about 10^-24 of the guests as interstitials at 400 °C. Its own record lists a doubt.", "r²SCAN": 0.97, "r²SCAN+rVV10": 1.03, "PBEsol": 1.05, "RPBE": 0.84}]}, {"quantity": "log₁₀ of a lone interstitial's diffusivity in m²/s, in the fastest direction at 400 °C, by transition-state theory with the guest's own vibrations", "methods_and_checks": [{"for": ["H"], "about": "Calculated in VASP, in an ideal crystal, at r²SCAN's structures, which began from learned potentials' searches. The other methods are single points. A check against measurements of hydrogen in metals missed our marks for the activation energies."}, {"for": ["He", "F", "P", "S", "Cl", "Ar", "Br", "I"], "about": "Calculated in VASP, in an ideal crystal, at r²SCAN's structures, which began from learned potentials' searches. The other methods are single points. We found no sound measurement for this sort of guest and host, so these values are unchecked."}, {"for": ["B", "C", "N", "O"], "about": "Calculated in VASP, in an ideal crystal, at r²SCAN's structures, which began from learned potentials' searches. The other methods are single points. A check against measurements of B, C, N or O in metals missed our marks for the diffusivities."}], "members": [{"member": "H", "r²SCAN": -9.4, "r²SCAN+rVV10": -9.5, "PBEsol": -9.7, "RPBE": -9.0}, {"member": "He", "note": "With vacancies in equilibrium, r²SCAN has only about 10^-11 of the guests as interstitials at 400 °C. Its own record lists a doubt.", "r²SCAN": -7.2, "r²SCAN+rVV10": -7.2, "PBEsol": -7.1, "RPBE": -7.1}, {"member": "B", "note": "With vacancies in equilibrium, r²SCAN has only about 10^-2 of the guests as interstitials at 400 °C.", "r²SCAN": -12.7, "r²SCAN+rVV10": -13.0, "PBEsol": -12.8, "RPBE": -12.0}, {"member": "C", "r²SCAN": -14.2, "r²SCAN+rVV10": -14.5, "PBEsol": -14.6, "RPBE": -13.4}, {"member": "N", "r²SCAN": -13.8, "r²SCAN+rVV10": -14.1, "PBEsol": -14.0, "RPBE": -12.5}, {"member": "O", "r²SCAN": -10.8, "r²SCAN+rVV10": -11.1, "PBEsol": -10.8, "RPBE": -9.8}, {"member": "F", "note": "With vacancies in equilibrium, r²SCAN has only about 10^-9 of the guests as interstitials at 400 °C.", "r²SCAN": -8.3, "r²SCAN+rVV10": -8.5, "PBEsol": -8.4, "RPBE": -7.9}, {"member": "P", "note": "With vacancies in equilibrium, r²SCAN has only about 10^-17 of the guests as interstitials at 400 °C.", "r²SCAN": -11.6, "r²SCAN+rVV10": -11.8, "PBEsol": -11.7, "RPBE": -11.1}, {"member": "S", "note": "With vacancies in equilibrium, r²SCAN has only about 10^-16 of the guests as interstitials at 400 °C. Its own record lists a doubt.", "r²SCAN": -10.8, "r²SCAN+rVV10": -10.9, "PBEsol": -10.8, "RPBE": -10.2}, {"member": "Cl", "note": "With vacancies in equilibrium, r²SCAN has only about 10^-19 of the guests as interstitials at 400 °C. Its own record lists a doubt.", "r²SCAN": -8.9, "r²SCAN+rVV10": -9.1, "PBEsol": -8.8, "RPBE": -8.1}, {"member": "Ar", "note": "In its lowest form the guest has taken a host atom's site, and pushed that atom out. With vacancies in equilibrium, r²SCAN has only about 10^-23 of the guests as interstitials at 400 °C. Its own record lists a doubt.", "r²SCAN+rVV10": -10.7, "PBEsol": -10.2, "RPBE": -11.4}, {"member": "Br", "note": "With vacancies in equilibrium, r²SCAN has only about 10^-24 of the guests as interstitials at 400 °C. Its own record lists a doubt.", "r²SCAN": -9.9, "r²SCAN+rVV10": -9.9, "PBEsol": -9.8, "RPBE": -9.3}, {"member": "I", "note": "In its lowest form the guest has taken a host atom's site, and pushed that atom out. With vacancies in equilibrium, r²SCAN has only about 10^-24 of the guests as interstitials at 400 °C. Its own record lists a doubt.", "r²SCAN": -14.6, "r²SCAN+rVV10": -15.1, "PBEsol": -15.2, "RPBE": -13.6}]}]}